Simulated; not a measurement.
{"formula": "K2UNp2S6", "space_group": "C2/m", "property": "refractive index and optical absorption", "method": {"name": "r²SCAN+rVV10 by independent particles, moved to HSE06's gap, without excitons, local fields, phonons or spin–orbit coupling", "program": "dft", "known_error": "We have no test on magnets, and in our tests on 54 other crystals with direct gaps over 1.2 eV, it missed the refractive index measured below the gap by 3% on average."}, "notes": ["Spin–orbit coupling, which is left out, splits a partly filled f shell, and may change the gap and this spectrum markedly.", "The onsets share the error of HSE06's gap. We have no test on such magnets, and in our tests on four magnetic dioxides of actinides HSE06 missed the measured gap by 0.3 eV on average.", "Coordinates of k are in the reciprocal axes of the conventional cell.", "The remaining notes are on the crystal's structure and ground state.", "A partly filled 5f shell has several states in r²SCAN, and a calculation can end in one that is up to 0.1 eV per atom above the lowest, with another gap and another ranking of the magnetic orders.", "The ground state's moments on uranium and neptunium are the spins alone, without the orbital moments that spin–orbit coupling brings. The real moments on uranium and neptunium, and their order, may be quite different, or they may vanish.", "r²SCAN puts the filled 5f levels of uranium and neptunium too high and the empty ones too low, so the real gap may be much wider than r²SCAN's.", "r²SCAN+rVV10 can choose the wrong magnetic order, or give one to a crystal that really has none."], "caution": "The crystal's structure or ground state is in some doubt; see the notes after the results.", "values": {"refractive_index_at_long_wavelengths": 2.27, "electronic_permittivity": 5.13, "refractive_index_at_589_nm": 2.67, "refractive_index_at_589_nm_by_polarisation": {"perpendicular to the ab plane": 2.08, "along b": 2.74, "along a": 3.08}, "birefringence_at_long_wavelengths": 0.426, "birefringence_at_589_nm": 1.001, "abbe_number": null, "onset_of_direct_absorption_at_1_per_μm_eV": 2.16, "onset_above_band_gap_eV": 0.11, "onset_of_direct_absorption_at_10_per_μm_eV": 2.22, "direct_absorption_at_589_nm_per_μm": 0, "efficiency_of_an_ideal_solar_cell_0.5_μm_thick_by_direct_absorption_percent": 17.9}, "structure": {"cell": {"a": 7.103, "b": 12.311, "c": 7.703, "beta": 107.95}, "sites": [["K", "4g", 0, 0.1687, 0], ["U", "2c", 0, 0, 0.5], ["Np", "4h", 0, 0.3337, 0.5], ["S", "4i", 0.2527, 0, 0.3004], ["S", "8j", 0.2287, 0.1647, 0.7004]], "relaxed_in": "r²SCAN+rVV10", "starting_structure": "a calculated one from the Alexandria database"}, "ground_state": {"method": "r²SCAN+rVV10", "program": "dft", "energy_above_hull_meV_per_atom": 41, "magnetic_order": "ferrimagnetic", "kind_of_order_is_decided_in_this_method": false}, "notes_on_the_results": {"notes": ["Every transition is moved up by 1.56 eV, which makes the least direct gap 2.16 eV, as in HSE06. The band gap in HSE06 is 2.05 eV, and without phonons nothing is absorbed between the two.", "The transition across r²SCAN+rVV10's least direct gap, at the zone-boundary point k = (0, 1, 0), is weak: its Kane energy 2|p|²/m is 0.01 eV, as a mean over polarisations. The first transition at that point whose mean Kane energy is 1 eV or more lies 3.03 eV higher. But absorption is strong just above that gap, so the transition across the least direct gap doesn't describe the edge.", "Some polarisation reaches 1 per μm at 2.16 eV, and at 2.86 eV all of them do, a spread of 0.70 eV. The first polarisation lies at 3° from a and the last nearly perpendicular to the ab plane, 84° apart.", "Up to 9 eV, the mean ε₂, smoothed by 0.1 eV, has 5 peaks, of which the lowest in energy and the most prominent are 2.2 at 2.5 eV, 3.7 at 3.3 eV, 5.0 at 5.5 eV and 4.3 at 7.2 eV.", "The mean index doesn't rise from 656 nm to 486, where it is 2.48 and 2.24, so it has no Abbe number.", "Sunlight (AM1.5G) offers 13.4 mA/cm² above the band gap of 2.05 eV, of which a film 500 nm thick on a mirror, with no reflection at its front, absorbs 11.1 by direct transitions. With only the radiative loss of a perfect absorber with that gap, a film's efficiency would be 17.9%. That is as uncertain as the absorption near the edge.", "The shift exceeds the gap that it corrects, so the strength of the absorption near the edge is uncertain. Where that absorption is strong, the index is uncertain too, even at long wavelengths. In a magnet one shift for all transitions is crude, and those within an ion's own shell, which colour many such crystals, are missing. Its magnetic order, with its orbitals, has less symmetry than the given structure, and so adds to any difference between polarisations. Domains, or warmth, would average that part out. With uranium and Np, spin–orbit coupling could lower the edge by anything from almost nothing to about 1.2 eV, and no value from this spectrum is corrected for that. If p, d or f levels of uranium and Np form a band edge, spin–orbit coupling mixes them, which can brighten a weak or forbidden transition, though not one that parity forbids, and can shrink the spread between polarisations. r²SCAN+rVV10 misplaces the f levels of uranium and Np, so the transitions from or to them are unreliable.", "The remaining notes are on the crystal's structure and ground state.", "The magnetic order is undecided, since most of the net moment is that of U spins, alone or in chains or layers, on which the other spins' couplings largely cancel, and no order was obtained that differs only in that these alternate."]}, "run_times": {"this_property": ["HSE06 single point with band energies, 2 runs (11 atoms, 3×3×3 k-mesh, bands at 8 k-points, spin-polarised): 18 to 20 min each on 16 vCPUs.", "PBEsol+U single point, 2 runs (11 atoms, 8 k-points, spin-polarised): 31 s to 1.9 min each on 4 vCPUs (Intel Xeon).", "PBEsol+U search for the lowest filling of the orbitals (11 atoms, 8 k-points, spin-polarised, light settings): 2.8 min on 4 vCPUs (Intel Xeon).", "r²SCAN+rVV10 single point with independent-particle optics, 2 runs (11 atoms, 160 k-points, spin-polarised): 9.8 min (1 k-point for the optics, 54 empty bands) and 24 min (93 empty bands, k·p interpolation between the k-points) on 16 vCPUs (Intel Xeon).", "Together these used 19 vCPU-hours."]}}